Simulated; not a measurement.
{"formula": "Ca2Au2Sn3", "space_group": "C2/m", "property": "relaxed structure and formation energy", "method": {"name": "r²SCAN", "program": "dft", "known_error": "On alloys and other crystals with few anions or none in our tests, it missed measured formation enthalpies by 0.05 eV per atom and volumes by 1.5% on average. Its competing phases and elements may have used any of our builds. Put on one zero, their energies agreed within 0.13 meV per atom in nine of ten, but about one magnetic run in fifty ended in another state."}, "notes": ["A learned potential took the relaxation's first steps, and DFT finished it. No distortion of lower symmetry was looked for, except any that an order of spins or orbitals brings, so the crystal may be unstable against one.", "The values with spin–orbit coupling rest on a further run, with no atom moved. All the others leave it out.", "The hull is built from a list of measured and predicted phases of these elements, in the same method. Most of those were relaxed by a learned potential and then loosely by DFT, which in a few left the potential's cell as it was.", "In our tests the cohesive energies of 22 transition metals missed by 0.4 eV per atom on average, and a compound carries its elements' errors in proportion.", "The states at the Fermi level are averaged over about 0.1 eV.", "A label such as Sn1 counts that element's sites, in the structure's order.", "The formation energy is relative to fcc Ca, fcc Au and grey Sn.", "Our list of phases has no other structure of this formula, so none was compared.", "r²SCAN puts grey tin, the reference for Sn, about 0.1 eV per atom too far below white tin, the metal (against the real difference in Mehl et al., arXiv:2010.07168). So a metal's formation energy can be about 0.1 eV too high for each Sn atom, as our fit to measured intermetallics also finds, with a wide scatter. That changes its energy above the hull only where elemental Sn is a competing phase."], "structure": {"cell": {"a": 11.025, "b": 4.379, "c": 7.752, "beta": 111.79}, "sites": [["Ca", "4i", 0.3537, 0, 0.1974], ["Au", "4i", 0.3388, 0, 0.7694], ["Sn", "2a", 0, 0, 0], ["Sn", "4i", 0.1163, 0, 0.4442]], "relaxed_in": "r²SCAN", "before_relaxation": {"source": "a calculated one from the Alexandria database", "space_group": "C2/m", "cell": {"a": 10.813, "b": 4.435, "c": 7.9, "beta": 109.18}, "sites": [["Ca", "4i", 0.3532, 0, 0.1934], ["Au", "4i", 0.3403, 0, 0.774], ["Sn", "2a", 0, 0, 0], ["Sn", "4i", 0.1232, 0, 0.4472]]}}, "values": {"formation_energy_eV_per_atom": -0.555, "energy_above_hull_meV_per_atom": 133, "cohesive_energy_eV_per_atom": 3.53, "band_gap_eV": 0.0, "states_at_fermi_level_per_eV_per_atom": 0.47, "unenhanced_sommerfeld_coefficient_mJ_per_K2_per_mol_of_atoms": 1.1, "density_g_per_cm3": 7.93, "volume_Å3_per_atom": 24.82, "magnetic_order": "none", "formation_energy_with_spin_orbit_eV_per_atom": -0.561, "band_gap_with_spin_orbit_eV": 0.0, "states_at_fermi_level_with_spin_orbit_per_eV_per_atom": 0.47, "dimensions_of_bonding": 3, "is_polar": false, "nearest_neighbours_Å": {"Au–Sn": 2.79, "Ca–Au": 3.13}, "neighbours": {"Ca": "4 Au (2 at 3.13, 1 at 3.26 and 1 at 3.30 Å), 8 Sn at 3.40 to 3.77 Å and 2 Ca at 3.77 Å", "Au": "5 Sn (1 at 2.79, 2 at 2.90 and 2 at 2.96 Å) and 4 Ca (2 at 3.13, 1 at 3.26 and 1 at 3.30 Å)", "Sn1": "4 Au at 2.96 Å, 2 Sn at 3.20 Å and 6 Ca (4 at 3.40 and 2 at 3.62 Å)", "Sn2": "3 Au (1 at 2.79 and 2 at 2.90 Å), 4 Sn (1 at 3.00, 1 at 3.20 and 2 at 3.51 Å) and 4 Ca (2 at 3.46 and 2 at 3.57 Å) [1 more Ca at 3.77 Å]"}, "shortest_distances_of_other_pairs_Å": {"Au–Au": 4.0}, "lowest_mixture_of_other_formulas": [{"formula": "CaAuSn", "space_group": "Pnma", "share_of_atoms": 0.857, "formation_energy_eV_per_atom": -0.802, "structure_is_from": "the Materials Project"}, {"formula": "Sn", "share_of_atoms": 0.143}], "energy_above_that_mixture_meV_per_atom": 133}, "notes_on_the_results": {"notes": ["No lower state came from starting with parallel or opposed spins."]}, "run_times": {"relaxation_and_ground_state": ["The learned potential PET-MAD, first guess at the structure, which DFT may not use (7 atoms): 13 s on 4 vCPUs (AMD EPYC).", "r²SCAN single point, 8 runs (7 atoms): from 12 s (192 k-points, light settings) to 30 s (192 k-points, spin-polarised, light settings) on 4 vCPUs (Intel Xeon), summing to 2.6 min.", "r²SCAN single point, 4 runs: from 7 s (14 atoms, 120 k-points, spin-polarised, light settings) to 21 s (14 atoms, 96 k-points, spin-polarised, light settings) on 16 vCPUs, summing to 49 s.", "r²SCAN relaxation (7 atoms, 240 k-points, 5 steps): 7 s on 16 vCPUs (AMD EPYC).", "r²SCAN single point with band energies (7 atoms, 288 k-points, bands at 386 k-points): 13 s on 16 vCPUs (Intel Xeon).", "r²SCAN single point with density of states (7 atoms, 108 k-points, 864-point k-mesh for the density of states): 5 s on 16 vCPUs (AMD EPYC).", "r²SCAN+SOC single point with density of states (7 atoms, 108 k-points, 864-point k-mesh for the density of states): 57 s on 16 vCPUs (Intel Xeon).", "Together these used 46 vCPU-minutes."]}}